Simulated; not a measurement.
{"formula": "Ca3Ru", "space_group": "Pnma", "property": "optical response and colour of a metal", "method": {"name": "r²SCAN", "program": "dft", "known_error": "In our tests on 21 metals, its reflectance near 633 nm missed the measured one by 4 percentage points in the median, but by 19 to 28 in copper, TiN and AuAl₂, and in an earlier test by 38 in VN."}, "notes": ["The spectrum is that of independent particles, without local fields or spin–orbit coupling. The free electrons' damping isn't calculated, but taken as 0.1 eV. The transitions between bands are smeared by 0.1 eV, and their lifetimes, which would smooth peaks and dips, are left out.", "A reflectance is a flat surface's at normal incidence, and the colour is that of its mirror reflection in daylight. They and ε are means over polarisations. The film is free-standing and has that mean ε, and the sunlight is AM1.5G. The sphere is far smaller than the wavelength, and a value for a range is a mean over photon energy.", "The lowest plasmon is taken as the first energy at which ε₁ rises through zero with an ε₂ under 2, or under 5 if that zero is sharp. The strongest peak of energy loss can lie far higher. Over 8 eV ε₁ often grazes zero, so the plasmon can be many eV wide, and another zero could have counted. Its energy hasn't been tested against measurement."], "structure": {"cell": {"a": 7.899, "b": 9.311, "c": 6.239}, "sites": [["Ca", "4c", 0.0393, 0.25, 0.1291], ["Ca", "8d", 0.1662, 0.0671, 0.649], ["Ru", "4c", 0.3709, 0.25, 0.9492]], "relaxed_in": "r²SCAN", "starting_structure": "a calculated one from the Alexandria database"}, "values": {"unscreened_plasma_energy_of_free_electrons_eV": 2.11, "least_unscreened_plasma_energy_over_polarisations_eV": 1.69, "polarisation_of_plasmon_and_onset": "along b", "lowest_plasmon_eV": 8.26, "interband_onset_eV": null, "reflectance_percent": {"450 nm": 57, "550 nm": 56, "633 nm": 55, "650 nm": 55}, "permittivity_at_633_nm": {"ε1": -3.3, "ε2": 17}, "interband_ε2": {"0.5 eV": 48, "0.75 eV": 41, "1 eV": 30, "1.25 eV": 24, "1.5 eV": 20, "2 eV": 17, "3 eV": 7.5, "5 eV": 2.4}, "plasmonic_quality_−ε1/ε2_at_633_nm": 0.19, "colour_CIELAB": {"L*": 79, "a*": 1, "b*": 0, "C*": 1}, "sunlight_absorbed_by_an_opaque_piece_percent": 43, "daylight_through_a_10_nm_film_percent": 31, "width_of_hyperbolic_range_eV": 0.0, "absorption_of_a_small_sphere_in_water_um2_per_um3": {"400 to 700 nm": 24, "700 to 1350 nm": 6.5}, "mean_interband_ε2_from_800_to_2500_nm": 31}, "ground_state": {"method": "r²SCAN", "program": "dft", "energy_above_hull_meV_per_atom": 112, "magnetic_order": "none"}, "notes_on_the_results": {"notes": ["The free electrons' plasma energy is 2.11 eV (1.7 along a, 2.3 along b and 2.2 along c). The plasmon is given for light polarised along b, where the crystal conducts best. That polarisation's ε₁ first rises through zero at 0.37 eV, but with an ε₂ of 63 that is too damped to count as a plasmon. The lowest zero that is sharp, or has little loss, is the plasmon at 8.26 eV.", "For light polarised along b, the ε₂ of the transitions between bands is already over 1 at 0.3 eV, the lowest energy that is looked at, so no onset is given. A clear window, in which it stays under 1 just above the plasmon, is looked for only where the plasmon lies under 5 eV.", "At 633 nm, depending on the polarisation, it reflects 51% along a, 57% along b and 58% along c, a contrast of 6 points by the unrounded values.", "Between 0.5 and 5 eV, a small sphere of it in water absorbs with its most prominent peak at 4.28 eV, where its cross-section for each volume is 133 μm² per μm³ and ε is −2.7 + 3.0i for the polarisation that absorbs most. The sphere's plasmon needs ε₁ near −3.5 and a small ε₂.", "From 0.68 eV to 1.34 eV, ε₁ is negative for one polarisation and positive for another, and that is the widest of several such stretches. But to count as hyperbolic it has to be larger in size than ε₂ in both, and no such range is 0.05 eV wide. Within that stretch it comes nearest at 0.96 eV, where ε is 4.0 + 30i along a, 0.39 + 31i along b and −9.9 + 34i along c."]}, "run_times": {"this_property": ["r²SCAN single point with independent-particle optics (16 atoms, 144 k-points, 72-point k-mesh for the optics, 299 bands, k·p interpolation between the k-points): 65 s on 16 vCPUs (AMD EPYC)."]}}